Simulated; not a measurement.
{"formula": "Cs3NiCl5", "space_group": "C2/m", "property": "band gap and magnetic moments under pressure", "method": {"name": "r²SCAN+U+rVV10 (U = 2.4 eV on Ni), from cells of slightly less and more volume with the shape and atoms relaxed, at 0 K", "program": "dft", "known_error": "In our tests of r²SCAN on nine mostly stiff crystals without moments, the gap's dE/d ln V was on average 1.0 eV from the measured one and its dE/dP 7 meV per GPa, though a soft crystal's error per GPa can be many times that, and those tests say nothing of a magnet's slopes."}, "notes": ["The remaining notes are on the crystal's structure and ground state.", "In our tests on five chlorides and bromides, the gap in r²SCAN with a U was up to 1.5 eV too narrow.", "r²SCAN+U+rVV10 can choose the wrong magnetic order, or give one to a crystal that really has none.", "With a U, an order of the d orbitals can distort a crystal far more than it really does."], "caution": "Some of these results are doubtful; see the notes after them.", "values": {"gap_slope_with_pressure_meV_per_GPa": -68.3, "gap_slope_with_log_volume_eV": 1.11, "least_direct_gap_slope_with_log_volume_eV": 1.13, "log_moment_slope_with_log_volume": -0.01, "hydrostatic_bulk_modulus_GPa": 16.2}, "structure": {"cell": {"a": 12.862, "b": 12.797, "c": 9.584, "beta": 131.09}, "sites": [["Cs", "4g", 0, 0.162, 0], ["Cs", "4h", 0, 0.2531, 0.5], ["Cs", "4i", 0.3491, 0, 0.0204], ["Ni", "4i", 0.2336, 0, 0.4977], ["Cl", "4e", 0.25, 0.25, 0], ["Cl", "4i", 0.0004, 0, 0.3024], ["Cl", "4i", 0.2978, 0, 0.3276], ["Cl", "8j", 0.1603, 0.3601, 0.3145]], "relaxed_in": "r²SCAN+U+rVV10 (U = 2.4 eV on Ni)", "starting_structure": "a measured one from the Crystallography Open Database"}, "ground_state": {"method": "r²SCAN+U+rVV10", "program": "dft", "energy_above_hull_meV_per_atom": 50, "band_gap_eV": 2.71, "magnetic_order": "ferromagnetic", "kind_of_order_is_decided_in_this_method": false}, "notes_on_the_results": {"notes": ["With 2% less and more volume (steps of 0.02 in ln V), and the shape and atoms relaxed, in the same magnetic order, the pressure changes by +0.34 and −0.31 GPa, which is a bulk modulus of 16.2 GPa. Each 1% of volume changes a by 0.38%, b by 0.38% and c by 0.32%, and the angles too.", "The r²SCAN+U+rVV10 gap changes by −22 meV when squeezed and by +22 meV when stretched, so dE/d ln V is 1.11 eV and dE/dP is −68.3 meV per GPa.", "The least direct gap changes by −23 meV when squeezed and by +23 meV when stretched, so its dE/d ln V is 1.13 eV and its dE/dP is −69.7 meV per GPa.", "The integral of the spin density's size, which is 0.23 μB per atom, changes by +0.02% when squeezed and by −0.02% when stretched, so d ln m/d ln V is −0.01. The net moment doesn't change.", "Its elastic constants didn't settle whether the structure is mechanically stable, and these results are for it with its symmetry kept.", "The remaining notes are on the crystal's structure and ground state.", "The crystal's relaxation began in space group I4/mcm with 18 atoms in the primitive cell, and didn't keep that symmetry.", "The magnetic order is undecided, since the lowest states are too close to rank with confidence.", "The gap depends on the order: in r²SCAN+U+rVV10 and on the same k-points, another state, with opposed spins and no net moment, has a gap that is 0.07 eV wider."]}, "run_times": {"this_property": ["r²SCAN+U+rVV10 relaxation in a fixed cell, 7 runs (18 atoms, 4×4×4 k-mesh, spin-polarised): from 32 s (1 step) to 80 s (5 steps) on 16 vCPUs (AMD EPYC), summing to 7.2 min.", "r²SCAN+U+rVV10 single point with band energies, 3 runs (18 atoms, 4×4×4 k-mesh, bands at 24 k-points, spin-polarised): 27 to 31 s each on 16 vCPUs (AMD EPYC), summing to 89 s.", "Together these used 2.3 vCPU-hours."]}}